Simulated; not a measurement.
{"formula": "Ca2MgCu4", "space_group": "I4/mcm", "property": "optical response and colour of a metal", "method": {"name": "r²SCAN", "program": "dft", "known_error": "In our tests on 21 metals, its reflectance near 633 nm missed the measured one by 4 percentage points in the median, but by 19 to 28 in copper, TiN and AuAl₂, and in an earlier test by 38 in VN."}, "notes": ["The spectrum is that of independent particles, without local fields or spin–orbit coupling. The free electrons' damping isn't calculated, but taken as 0.1 eV. The transitions between bands are smeared by 0.1 eV, and their lifetimes, which would smooth peaks and dips, are left out.", "A reflectance is a flat surface's at normal incidence, and the colour is that of its mirror reflection in daylight. They and ε are means over polarisations. The film is free-standing and has that mean ε, and the sunlight is AM1.5G. The sphere is far smaller than the wavelength, and a value for a range is a mean over photon energy.", "r²SCAN puts the filled d bands of Cu too high, so any transitions from them begin too low, in a true metal by some tenths of an eV.", "The lowest plasmon is taken as the first energy at which ε₁ rises through zero with an ε₂ under 2, or under 5 if that zero is sharp. The strongest peak of energy loss can lie far higher. Over 8 eV ε₁ often grazes zero, so the plasmon can be many eV wide, and another zero could have counted. Its energy hasn't been tested against measurement."], "values": {"unscreened_plasma_energy_of_free_electrons_eV": 4.55, "least_unscreened_plasma_energy_over_polarisations_eV": 3.52, "polarisation_of_plasmon_and_onset": "across c", "lowest_plasmon_eV": 10.38, "interband_onset_eV": null, "reflectance_percent": {"450 nm": 54, "550 nm": 62, "633 nm": 64, "650 nm": 65}, "permittivity_at_633_nm": {"ε1": -8.2, "ε2": 9.4}, "interband_ε2": {"0.5 eV": 130, "0.75 eV": 57, "1 eV": 25, "1.25 eV": 13, "1.5 eV": 9.0, "2 eV": 9.2, "3 eV": 5.6, "5 eV": 3.6}, "plasmonic_quality_−ε1/ε2_at_633_nm": 0.88, "colour_CIELAB": {"L*": 83, "a*": -1, "b*": 7, "C*": 7}, "sunlight_absorbed_by_an_opaque_piece_percent": 29, "daylight_through_a_10_nm_film_percent": 41, "width_of_hyperbolic_range_eV": 0.0, "absorption_of_a_small_sphere_in_water_um2_per_um3": {"400 to 700 nm": 30, "700 to 1350 nm": 5.4}, "mean_interband_ε2_from_800_to_2500_nm": 39}, "structure": {"cell": {"a": 7.47, "c": 10.271}, "sites": [["Ca", "8h", 0.1636, 0.6636, 0], ["Mg", "4a", 0, 0, 0.25], ["Cu", "16l", 0.1461, 0.6461, 0.2931]], "relaxed_in": "r²SCAN", "starting_structure": "a calculated one from the Alexandria database"}, "ground_state": {"method": "r²SCAN", "program": "dft", "energy_above_hull_meV_per_atom": 71, "magnetic_order": "none"}, "notes_on_the_results": {"notes": ["The free electrons' plasma energy is 4.55 eV (5.0 across c and 3.5 along c). The plasmon is given for light polarised across c, where the crystal conducts best. With the transitions between bands, the lowest plasmon lies at 10.38 eV, where that polarisation's ε₁ rises through zero and ε₂, with the free electrons' part, is 0.73.", "For light polarised across c, the ε₂ of the transitions between bands is already over 1 at 0.3 eV, the lowest energy that is looked at, so no onset is given. A clear window, in which it stays under 1 just above the plasmon, is looked for only where the plasmon lies under 5 eV.", "At 633 nm, by axis, ε is −11 + 8.8i across c and −2.0 + 11i along c. Depending on the polarisation, it reflects 72% across c and 47% along c, a contrast of 25 points.", "The absorption of a small sphere of it in water has no strong, clear peak between 0.5 and 5 eV, but rises to 123 μm² per μm³ by 5 eV. The sphere's plasmon needs ε₁ near −3.5 and a small ε₂.", "From 2.82 eV to 3.40 eV, ε₁ is negative for one polarisation and positive for another, and that is the widest of several such stretches. But to count as hyperbolic it has to be larger in size than ε₂ in both, and no such range is 0.05 eV wide. Within that stretch it comes nearest at 3.08 eV, where ε is −5.2 + 5.3i across c and 1.6 + 6.7i along c."]}, "run_times": {"this_property": ["r²SCAN single point with independent-particle optics (14 atoms, 192 k-points, 48-point k-mesh for the optics, 211 bands, k·p interpolation between the k-points): 3.3 min on 4 vCPUs (Intel Xeon)."]}}